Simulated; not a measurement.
{"formula": "CsLaP4O12", "space_group": "P2_1", "property": "large polarons", "method": {"name": "r²SCAN, by Fröhlich's model and Feynman's solution of it, from the band masses, the Born charges and the vibrations at Γ", "program": "dft", "known_error": "In our tests on six simple semiconductors and halides, the electrons' coupling lay within 20% of the value that follows from measurements in five (listed by Devreese, arXiv:cond-mat/0004497) and was half of it in CuCl (whose measured phonon we took from memory), and holes, edges of d or f bands and compounds of Pb, Bi or Po weren't tested."}, "notes": ["Masses are in electron masses, at the polar phonons' energy from each band edge, and α is the Fröhlich coupling. The model leaves out short-range forces, which can trap a carrier whatever its α.", "Here k is in the reciprocal vectors of the cell that is given.", "The remaining notes are on the crystal's structure and ground state.", "The gap in r²SCAN is typically 20 to 30% too narrow, by our tests."], "caution": "Some of these results are doubtful; see the notes after them.", "values": {"electron_frohlich_coupling": null, "electron_polaron_binding_meV": null, "electron_polaron_mass_m_e": null, "hole_frohlich_coupling": null, "hole_polaron_binding_meV": null, "hole_polaron_mass_m_e": null, "mean_longitudinal_polar_phonon_meV": 41}, "structure": {"cell": {"a": 7.262, "b": 9.34, "c": 8.883, "beta": 99.41}, "sites": [["Cs", "2a", 0.173, 0.0025, 0.1777], ["La", "2a", 0.2968, 0.837, 0.6973], ["P", "2a", 0.1479, 0.4621, 0.5441], ["P", "2a", 0.1956, 0.41, 0.2278], ["P", "2a", 0.4158, 0.6111, 0.072], ["P", "2a", 0.4392, 0.2299, 0.6267], ["O", "2a", 0.0038, 0.8674, 0.8161], ["O", "2a", 0.0355, 0.8883, 0.4897], ["O", "2a", 0.1591, 0.5979, 0.6316], ["O", "2a", 0.2281, 0.4917, 0.3893], ["O", "2a", 0.2291, 0.5382, 0.1157], ["O", "2a", 0.2926, 0.3546, 0.6406], ["O", "2a", 0.3445, 0.2999, 0.2312], ["O", "2a", 0.3458, 0.0893, 0.5931], ["O", "2a", 0.3557, 0.6826, 0.924], ["O", "2a", 0.424, 0.783, 0.4676], ["O", "2a", 0.427, 0.0068, 0.9102], ["O", "2a", 0.4559, 0.7346, 0.1984]], "relaxed_in": "r²SCAN", "starting_structure": "a measured one from the Crystallography Open Database"}, "ground_state": {"method": "r²SCAN", "program": "dft", "energy_above_hull_meV_per_atom": 0, "magnetic_order": "none"}, "notes_on_the_results": {"notes": ["ε∞ is 2.43 and ε₀ is 6.78, and 1/ε∞ − 1/ε₀, as a mean over directions, is 0.263. The longitudinal polar modes that screen most lie between 8 and 162 meV. One mean stands for them only roughly.", "Electrons, at the zone-boundary point k = (0, 0, 0.5): their bands are flat in some direction, so they have no mass, and the model doesn't apply.", "Holes, at a point near k = (0.2, 0.25, 0.3): the conductivity mass is 14, and α uses ⟨√m⟩² = 24. Summed over the polar modes, α is 27.16, and with a mean phonon of 41 meV the length √(ħ/2mω) is 2.0 Å. The polaron is bound by 3300 meV, and its mass is 340000. With the band's anisotropy, the coupling is taken to add to the polaron's mass as α = 33.66 would in a round band. By direction and band, the masses run from about 7.5 to 68 or more, so one mass stands for them only roughly. The polaron's binding and mass are unsure, since so strongly coupled a carrier may well trap itself and hop, which a large polaron's model doesn't describe. None of these numbers for the holes counts as a value, since in r²SCAN another valley at a point near k = (0.4, 0, −0.2), or a flat stretch of the band, lies within 0.05 eV of their edge, and the model leaves that out."]}, "run_times": {"this_property": ["r²SCAN DFPT Γ-point phonons, permittivity and Born charges with their ground state (36 atoms, 16 k-points, further k-points of its own for the field's response): 5.6 min on 16 vCPUs (Intel Xeon).", "r²SCAN single point with band energies, 4 runs (36 atoms, 16 k-points): from 18 s (bands at 20 k-points) to 2.3 min (bands at 392 k-points) on 16 vCPUs (Intel Xeon), summing to 5.2 min.", "Together these used 2.9 vCPU-hours."]}}